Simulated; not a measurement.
{"formula": "Y2Co3Ge5", "space_group": "Ibam", "property": "electric field gradients and quadrupole couplings", "method": {"name": "r²SCAN", "program": "dft", "known_error": "In our tests on 74 crystals, none a known magnet or with a U, 83 quadrupole couplings lay typically 10% from the measured ones, but small ones can be far off, and in four salts with nearly degenerate d orbitals Fe's Mössbauer splittings were mostly 1.6 to 3 times too large."}, "notes": ["The gradients are for atoms at rest. Vzz is the tensor's principal value of largest size. A coupling is the size of eQVzz/h, for the isotope's tabulated quadrupole moment Q (Stone, IAEA, INDC(NDS)-0833, 2021). A site's number counts its element's sites in the structure's order.", "The gradients are those of the magnetic state, whose order, uneven filling of the orbitals or slight distortion can give a site a gradient or an asymmetry that the structure's symmetry forbids. Where it makes a site's atoms differ, the largest is given. An NQR line leaves out the hyperfine field of that order, which would split it.", "The remaining notes are on the crystal's structure and ground state.", "r²SCAN can give a metal moments that are too large, or that the real one lacks, and can choose the wrong order."], "caution": "Some of these results are doubtful; see the notes after them.", "structure": {"cell": {"a": 9.609, "b": 11.604, "c": 5.775}, "sites": [["Y", "8j", 0.2345, 0.3639, 0], ["Co", "4a", 0, 0, 0.25], ["Co", "8j", 0.1056, 0.639, 0], ["Ge", "4b", 0.5, 0, 0.25], ["Ge", "8g", 0, 0.2282, 0.25], ["Ge", "8j", 0.1632, 0.0948, 0]], "relaxed_in": "r²SCAN", "starting_structure": "a calculated one from the Materials Project"}, "values": {"sites": {"Y": {"Vzz_1e21_V_per_m2": -0.49, "asymmetry": 0.53}, "Co1": {"Vzz_1e21_V_per_m2": 3.93, "asymmetry": 0.7, "Vzz_axis": "along b (towards a neighbouring Ge)", "isotope": "59Co", "quadrupole_coupling_size_MHz": 39.9, "highest_NQR_line_MHz": 8.11}, "Co2": {"Vzz_1e21_V_per_m2": -2.27, "asymmetry": 0.39, "Vzz_axis": "along a (towards a neighbouring Ge)", "isotope": "59Co", "quadrupole_coupling_size_MHz": 23.1, "highest_NQR_line_MHz": 4.87}, "Ge1": {"Vzz_1e21_V_per_m2": 5.97, "asymmetry": 0.53, "isotope": "73Ge", "quadrupole_coupling_size_MHz": 28.3, "highest_NQR_line_MHz": 4.61}, "Ge2": {"Vzz_1e21_V_per_m2": 9.15, "asymmetry": 0.85, "isotope": "73Ge", "quadrupole_coupling_size_MHz": 43.4, "highest_NQR_line_MHz": 6.79}, "Ge3": {"Vzz_1e21_V_per_m2": -12.5, "asymmetry": 0.28, "isotope": "73Ge", "quadrupole_coupling_size_MHz": 59.0, "highest_NQR_line_MHz": 9.78}}}, "ground_state": {"method": "r²SCAN", "program": "dft", "energy_above_hull_meV_per_atom": 0, "magnetic_order": "ferromagnetic"}, "notes_on_the_results": {"notes": ["By Löwdin's projections, Co1's d orbitals hold 7.96 electrons, and dxy + dx²−y² − (dxz + dyz)/2 − dz² is +0.09, with z along the axis of Vzz; Co2's d orbitals hold 8.04 electrons, and dxy + dx²−y² − (dxz + dyz)/2 − dz² is −0.09, with z along the axis of Vzz. These counts move charge from anions to cations, so they compare only between sites with like neighbours, and to about 0.03 electron. A positive imbalance makes Vzz more positive, but uneven p orbitals, which aren't counted, often outweigh it.", "At Y, Ge1, Ge2 and Ge3, a coarser mesh of k-points may change the gradient by up to a quarter, or by 0.04 × 10²¹ V/m² where it is small.", "Where the asymmetry is near 1, Vzz's sign and axis say little.", "The remaining notes are on the crystal's structure and ground state.", "The crystal's relaxation began in space group C2/c with 20 atoms in the primitive cell, and ended within 0.03 Å of the higher symmetry of space group Ibam."]}, "run_times": {"this_property": ["r²SCAN single point with electric field gradients, 2 runs (20 atoms, spin-polarised): 1.7 min (288 k-points) and 3.2 min (576 k-points) on 16 vCPUs (AMD EPYC).", "r²SCAN single point (20 atoms, 324 k-points, spin-polarised): 1.9 min on 16 vCPUs (AMD EPYC).", "Together these used 1.8 vCPU-hours."]}}